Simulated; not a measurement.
{"formula": "Y3Fe13B2", "space_group": "P6/mmm", "property": "magnetocrystalline anisotropy and orbital moments", "method": {"name": "r²SCAN with spin–orbit coupling, in the projected form, by second variation, summed by tetrahedra, without the spins' canting", "program": "dft", "known_error": "On 20 ferromagnetic metals in our tests, given their measured structures and orders, it had the measured easy direction for 16 and the anisotropy constant within a factor of two for 10, but another order can reverse its sign. r²SCAN has no unique form for spins that can tilt. On 60 random magnets with small cells, in the DFT code but with smearing, older PAW data and coarser k-meshes, the spin–orbit part in its multicollinear form, which we trust less, differed from the projected form's by a median of 21%, and had the other sign for 6."}, "notes": ["The anisotropy is for 0 K, and includes the dipolar energy. We haven't tested the orbital moments against measurements.", "An element's sites are numbered as they come in the structure.", "The remaining notes are on the crystal's structure and ground state.", "r²SCAN puts the magnetic metals Cr, Fe and Co too low in energy beside many of their compounds, so one that has been made can seem unstable, most of all where that element is among its competing phases.", "r²SCAN can give a metal moments that are too large, or that the real one lacks, and can choose the wrong order."], "structure": {"cell": {"a": 5.075, "c": 11.049}, "sites": [["Y", "1a", 0, 0, 0], ["Y", "2e", 0, 0, 0.3219], ["Fe", "3g", 0.5, 0, 0.5], ["Fe", "4h", "1/3", "2/3", 0.3174], ["Fe", "6i", 0.5, 0, 0.1364], ["B", "2c", "1/3", "2/3", 0]], "relaxed_in": "r²SCAN", "starting_structure": "a guess, made by putting other elements into a known structure and scaling its cell"}, "values": {"anisotropy_constant_MJ_per_m3": -1.29, "anisotropy_energy_meV_per_magnetic_atom": -0.15, "easy_plane_at_right_angles_to": "c", "direction_is_clear_of_the_k_point_error": true, "field_that_turns_it_out_of_the_plane_T": 2.4, "spin_magnetisation_T": 1.35, "orbital_moments_μB": {"spins along c": {"Y1": 0.001, "Y2": -0.007, "Fe1": 0.043, "Fe2": 0.038, "Fe3": 0.048}, "spins along a": {"Y1": -0.01, "Y2": -0.005, "Fe1": 0.048, "Fe2": 0.048, "Fe3": 0.048}}}, "ground_state": {"method": "r²SCAN", "program": "dft", "energy_above_hull_meV_per_atom": 28, "magnetic_order": "ferromagnetic"}, "notes_on_the_results": {"notes": ["Spin–orbit coupling is added to the collinear state by second variation. In r²SCAN the spin moments within atomic spheres are Y1 −0.28, Y2 −0.33, Fe1 2.73, Fe2 2.74, Fe3 2.24, B −0.20 μB. The magnetic atoms are taken to be those of Fe1, Fe2 and Fe3.", "The spins lie in the plane at right angles to c. Along c they cost 0.152 meV per magnetic atom more, so K = −1.29 MJ/m³, to within about 0.02 from the k-points and how they are summed.", "In meV per magnetic atom, the energy along a less that along c is made of −0.171 from spin–orbit coupling in second variation with smearing, −0.002 from removing the smearing and +0.020 from the dipolar fields between the atoms (without a sample's shape). Half the change in each element's spin–orbit energy is Y −0.010, Fe −0.158, B +0.000. That splits what two elements cause together equally between them, and would add up to the first part if second order were exact.", "Orbital moments are means over a site's atoms, projected on orthogonalised (Löwdin) atomic orbitals, in second variation, and positive where parallel to the atom's spin.", "As a magnet it has no easy axis, and so no magnetic hardness.", "The dipolar part is summed over the spin density of the run without spin–orbit coupling. It leaves out each atom's field on itself, taking an atom to be all the points that lie nearest to it. With touching spheres as the atoms, it would be +0.022 meV per magnetic atom, in place of +0.020.", "In its projected form, r²SCAN sees the spin density only along the direction that is being tested, so a tilt of the spins away from that direction has no exchange field. Symmetry lets the spins cant when they lie along some of these directions. The projected form leaves out the energy of that canting, which can exceed the whole anisotropy, and reverse its sign.", "The finest k-mesh has 2,048 points. The directions' energies are summed on it by tetrahedra, which have no smearing but converge more slowly with the k-mesh. The density, the spin and orbital moments and the elements' shares have a Gaussian smearing of 0.1 eV. The PAW data and the cutoff, of 561 eV, are the defaults of the DFT code."]}, "run_times": {"this_property": ["r²SCAN single point (18 atoms, 256 k-points, spin-polarised): 38 s on 8 vCPUs (Intel Xeon).", "NumPy and SciPy, dipolar sum over the spin density: 12 s on 8 vCPUs (Intel Xeon).", "r²SCAN single point with force-theorem magnetic anisotropy, continued from the converged state (18 atoms, 256 k-points, 2,048-point k-mesh for the non-self-consistent bands, spin-polarised): 5.1 min on 8 vCPUs (Intel Xeon).", "Together these used 47 vCPU-minutes."]}}